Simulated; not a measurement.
{"formula": "C8H4N2S2", "space_group": "P2_1/c", "property": "electric field gradients and quadrupole couplings", "method": {"name": "r²SCAN+rVV10", "program": "dft", "known_error": "In our tests on 74 crystals, 83 quadrupole couplings of various elements lay typically 10% from the measured ones, and within 25% four times in five, though small ones can be far off."}, "notes": ["The gradients are for atoms at rest. Vzz is the tensor's principal value of largest size. A coupling is the size of eQVzz/h, for the isotope's tabulated quadrupole moment Q (Stone, IAEA, INDC(NDS)-0833, 2021). A site's number counts its element's sites in the structure's order.", "Our tests had no ²H, and no ¹⁴N in a molecule. Where water or a CH₃, NH₃ or NH₄ group turns, a measured coupling is an average, and can be far smaller.", "The remaining notes are on the crystal's structure and ground state.", "In a crystal of molecules, the gap in r²SCAN+rVV10 was typically 35 to 45% narrower than by G₀W₀ in our tests."], "values": {"sites": {"C1": {"Vzz_1e21_V_per_m2": -1.92, "asymmetry": 0.5}, "C2": {"Vzz_1e21_V_per_m2": -2.25, "asymmetry": 0.05}, "C3": {"Vzz_1e21_V_per_m2": 2.04, "asymmetry": 0.07}, "C4": {"Vzz_1e21_V_per_m2": -3.18, "asymmetry": 0.31}, "H1": {"Vzz_1e21_V_per_m2": 2.81, "asymmetry": 0.05, "isotope": "2H", "quadrupole_coupling_size_MHz": 0.194, "highest_NQR_line_MHz": 0.148}, "H2": {"Vzz_1e21_V_per_m2": 2.88, "asymmetry": 0.07, "isotope": "2H", "quadrupole_coupling_size_MHz": 0.199, "highest_NQR_line_MHz": 0.153}, "N": {"Vzz_1e21_V_per_m2": -7.92, "asymmetry": 0.07, "Vzz_axis": "at 53° to its shortest bond (to C)", "isotope": "14N", "quadrupole_coupling_size_MHz": 3.91, "highest_NQR_line_MHz": 3.0}, "S": {"Vzz_1e21_V_per_m2": 16.4, "asymmetry": 0.71, "isotope": "33S", "quadrupole_coupling_size_MHz": 27.4, "highest_NQR_line_MHz": 14.8}}}, "structure": {"cell": {"a": 3.816, "b": 15.897, "c": 6.937, "beta": 120.06}, "sites": [["C", "4e", 0.0167, 0.0844, 0.0567], ["C", "4e", 0.2971, 0.5527, 0.6504], ["C", "4e", 0.3188, 0.0312, 0.2095], ["C", "4e", 0.3175, 0.7023, 0.5823], ["H", "4e", 0.4062, 0.7323, 0.0991], ["H", "4e", 0.4404, 0.556, 0.1345], ["N", "4e", 0.0077, 0.6694, 0.4116], ["S", "4e", 0.384, 0.1346, 0.6989]], "relaxed_in": "r²SCAN+rVV10", "starting_structure": "a measured one from the Crystallography Open Database"}, "ground_state": {"method": "r²SCAN+rVV10", "program": "dft", "energy_above_hull_meV_per_atom": 226, "magnetic_order": "none"}, "notes_on_the_results": {"notes": ["Among the atoms of N, Vzz lies along 2 different directions.", "By Löwdin's projections, N's p orbital along the axis of Vzz holds 1.57 electrons, and the two across it 1.16 each on average. These counts move charge from anions to cations, so they compare only between sites with like neighbours, and to about 0.03 electron. In our tests such counts followed large changes of a gradient, but not always those of about 10%."]}, "run_times": {"this_property": ["r²SCAN+rVV10 single point with electric field gradients (32 atoms, 108 k-points): 10 s on 16 vCPUs (AMD EPYC).", "r²SCAN+rVV10 single point (32 atoms, 108 k-points): 20 s on 16 vCPUs (AMD EPYC).", "Together these used 8.0 vCPU-minutes."]}}